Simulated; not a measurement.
{"formula": "BaCdZn2F8", "space_group": "P-1", "property": "spin–orbit splittings at the band edges", "method": {"name": "r²SCAN with spin–orbit coupling", "program": "dft", "known_error": "In our tests on 11 semiconductors with no atom heavier than tellurium, r²SCAN's split-off energies were typically 5% under the measured ones (in Carrier and Wei, arXiv:cond-mat/0403409), while its gaps are usually too narrow, and its spin splittings have had only one test against measurement (Sakano et al., arXiv:1205.3005)."}, "notes": ["The bands, and so the gap, were made self-consistent with spin–orbit coupling, with no atom moved.", "The crystal has an inversion, which with time reversal keeps every level twofold, so no band's spins are split.", "Coordinates of k are in the reciprocal axes of the conventional cell.", "The remaining notes are on the crystal's structure and ground state.", "The gap of a halide in r²SCAN is typically 25 to 35% too narrow, by our tests."], "structure": {"cell": {"a": 4.134, "b": 5.243, "c": 8.276, "alpha": 95.45, "beta": 90.24, "gamma": 98.56}, "sites": [["Ba", "1a", 0, 0, 0], ["Cd", "1b", 0, 0, 0.5], ["Zn", "2i", 0.4324, 0.5541, 0.6888], ["F", "2i", 0.0846, 0.2846, 0.3089], ["F", "2i", 0.1384, 0.2451, 0.7356], ["F", "2i", 0.4183, 0.7357, 0.4886], ["F", "2i", 0.4402, 0.7226, 0.9081]], "relaxed_in": "r²SCAN", "starting_structure": "a calculated one from the Alexandria database"}, "values": {"r²SCAN_gap_without_the_coupling_eV": 4.49, "r²SCAN_gap_with_the_coupling_eV": 4.48, "valence_top_at": "zone-boundary point k = (0.5, 0, −0.5)", "conduction_bottom_at": "Γ", "valence_spin_splitting_meV": 0, "valence_spin_splitting_coefficient_α_eV_Å": 0, "conduction_spin_splitting_meV": 0, "conduction_spin_splitting_coefficient_α_eV_Å": 0}, "ground_state": {"method": "r²SCAN", "program": "dft", "energy_above_hull_meV_per_atom": 83, "magnetic_order": "none"}, "notes_on_the_results": {"notes": ["Without the coupling, neither edge is a threefold level that lies clear of the other bands, so no split-off energy is given."]}, "run_times": {"this_property": ["r²SCAN+SOC single point with band energies (12 atoms, 60 k-points, with a search for the band edges over many further k-points): 46 s on 16 vCPUs (Intel Xeon)."]}}